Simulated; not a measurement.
{"property": "XPS core-level shifts at a defect", "host": "4H-SiC", "formula": "SiC", "space_group": "P6_3mc", "defect": "Mg on a site of Si next to P on a site of Si", "symbol": "Mg_Si–P_Si(-1)", "charge": -1, "series": ["Core-level shifts of Mg in 4H-SiC", "Core-level shifts of P in 4H-SiC", "Core-level shifts of the host's atoms around a guest on a site of Si next to P on a site of Si in 4H-SiC"], "method": "Every value is calculated by DFT, and not measured, in the plane-wave PAW program VASP 6.6.1. The cell has 160 sites, on a lattice from r²SCAN in our DFT code, with one mean-value k-point, a cutoff of 410 eV and the PAW files C, Mg_GW, P_GW and Si_GW. The start is the lowest state of this charge in an earlier search of many sites, shapes and spins, in r²SCAN and HSE06. Its relaxation is in the meta-GGA r²SCAN, as a closed shell. That state's bonds, charges and core levels are used to choose at most three atoms, within 5.5 Å of the defect. On that structure, r²SCAN, the screened hybrid HSE06 and the GGA PBEsol give each one's binding energy as the difference of two total energies (ΔSCF), without and with a whole core hole. Its electron leaves the cell, the valence electrons relax, and the atoms and the other core electrons are held. The hole has no spin, and there is no spin–orbit coupling. Such an energy holds a constant of the PAW file, so only its shift is given, from a reference in the same supercell. Our own code aligns each cell with the perfect one by its far atoms' core levels, and takes out the potential of a charged defect's images, as Kumagai and Oba's point charges (Phys. Rev. B 89, 195205) in the crystal's calculated static permittivity. Bader charges are from critic2, with the smooth valence density summed in the whole density's basins, so they can differ from all-electron ones. The warm-ups start from neutral atoms' density, which in a charged cell draws a harmless warning from VASP's mixer (BRMIX).", "definitions": "A positive shift is to a higher binding energy. It's that between two peaks of one sample, with one Fermi level, in the limit of few defects. A defect that moves the Fermi level also moves all the peaks together, which isn't counted. A charged defect's own potential is counted, with no screening by free carriers or by a nearby defect of the other sign. The initial-state part is from the Kohn–Sham core level in the ground state, and the screening part is the rest, which is negative where the electrons screen the hole better than at the reference. The final state is the one that an SCF with a closed shell reached, and there are no satellites, widths or intensities. Few atoms lie beside a dilute defect, so a shift doesn't show that its peak could be seen. A small v is a vacancy.", "lab_check": "This method missed its lab check, whose mark was a mean miss of 25%. On 36 shifts of a host's atom with one or two known bonds changed, r²SCAN's mean miss was 0.63 eV, or 56% of the measured shifts' mean size (59% in HSE06 and 52% in PBEsol). Of the 34 that were measured at 0.3 eV or more, it gave 33 the right sign and 1 almost no shift, but it gave the smaller shift of Si–H in silicon the wrong sign. All are lines of O, C, Si, Ge or As, so no metal's line was checked, and none was measured at a lone defect in a bulk crystal. They are of the same bond at a surface, at an interface or in a film, where its strain, screening and charge differ. Our shift was too large in 13 of the 14 where our defect was charged (mostly O–H), and too small in 15 of the 22 where it was neutral. On 6 shifts between two forms of a guest, mostly in heavily doped or implanted samples, r²SCAN's mean miss was 2.55 eV (89%), with every sign right. Most of that miss is from two shifts in SiO₂ between forms of opposite charge, which it made about 2.5 times too large.", "known_error": "In our tests in r²SCAN, a cell about twice as large moved 35 shifts at 16 charged defects by a mean 0.02 eV (1.5% of their mean size) and at most 0.08, and 12 shifts at 6 neutral ones by a mean 0.04 eV (6%) and at most 0.15, at a deep defect in silicon. A cutoff of 600 eV with harder PAW files for the light elements moved 20 shifts by a mean 0.01 eV (0.7%). Like atoms' core levels in the perfect cells differ by up to 0.04 eV, and mostly by under 0.01, so a shift of under 0.1 eV means little. Searching 61 defects again, with three times the random moves, found a lower state at 7 of their 183 stable charges (4%).", "notes": ["In our test on one pair of gas molecules, the frozen core of this PAW file for Mg made the Mg 2p shift 13% larger than all-electron ΔSCF's in PySCF.", "In our tests on a few gas molecules, the frozen core of this PAW file for P made P 2p shifts about 8% larger than all-electron ΔSCF's in PySCF."], "lines": [{"line": "Mg 2p", "atom": "Mg1", "which": "the defect's own Mg", "neighbours_in_r²SCAN": "4 C at 2.07 to 2.11 Å", "Bader_charge_in_r²SCAN_e": 1.56, "against": "the line of Mg_Si(-2) in the same crystal", "shift_eV": {"r²SCAN": 0.49, "HSE06": 0.49, "PBEsol": 0.47}, "agreement_between_methods": "The three methods agree on the sign. They span 0.02 eV, or 4% of their mean size.", "parts_in_r²SCAN_eV": {"initial_state": 0.48, "screening": 0.01}, "alignment_and_images_included_in_r²SCAN_eV": 0.35, "reference_sites_in_r²SCAN": [{"neighbours": "4 C at 2.08 to 2.10 Å", "Bader_charge_e": 1.56}]}, {"line": "P 2p", "atom": "P2", "which": "the defect's own P", "neighbours_in_r²SCAN": "4 C at 1.73 to 1.84 Å", "Bader_charge_in_r²SCAN_e": 2.39, "against": "the line of P_Si(+1) in the same crystal", "shift_eV": {"r²SCAN": -0.96, "HSE06": -0.97, "PBEsol": -0.95}, "agreement_between_methods": "The three methods agree on the sign. They span 0.02 eV, or 2% of their mean size.", "parts_in_r²SCAN_eV": {"initial_state": -0.98, "screening": 0.02}, "alignment_and_images_included_in_r²SCAN_eV": -0.7, "reference_sites_in_r²SCAN": [{"neighbours": "4 C at 1.82 Å", "Bader_charge_e": 2.33}]}, {"line": "C 1s", "atom": "C3", "which": "the C whose bonds the defect changes most, or one of several such, which is on or near a site of its own, 1.7 Å from the nearest part of the defect", "neighbours_in_r²SCAN": "1 P at 1.73 Å, 2 Si at 1.85 to 1.86 Å and 1 Mg at 2.11 Å", "Bader_charge_in_r²SCAN_e": -2.55, "against": "the line of C on the same kind of site in the perfect crystal", "shift_eV": {"r²SCAN": -0.76, "HSE06": -0.78, "PBEsol": -0.73}, "shift_from_the_mean_line_of_all_its_sites_eV": {"r²SCAN": -0.78, "HSE06": -0.81, "PBEsol": -0.76}, "agreement_between_methods": "The three methods agree on the sign. They span 0.05 eV, or 7% of their mean size.", "parts_in_r²SCAN_eV": {"initial_state": -0.75, "screening": -0.01}, "alignment_and_images_included_in_r²SCAN_eV": -0.36, "reference_sites_in_r²SCAN": [{"is_this_atom's": true, "share": 0.5, "neighbours": "4 Si at 1.88 to 1.90 Å", "Bader_charge_e": -2.73, "shift_from_the_mean_eV": -0.03}, {"share": 0.5, "neighbours": "4 Si at 1.89 Å", "Bader_charge_e": -2.73, "shift_from_the_mean_eV": 0.03}]}], "structure_in_r²SCAN": {"shape": "One Mg lies on a 4-fold site of Si, with 4 C at 2.07 to 2.11 Å. One P lies on a 4-fold site of Si, with 4 C at 1.73 to 1.84 Å. Those two atoms are 3.10 Å apart. The site of Si that holds Mg is of kind 1 of 2, which has 4 C at 1.88 to 1.89 Å in the perfect crystal. The site of Si that holds P is of kind 1 of 2, which has 4 C at 1.88 to 1.89 Å in the perfect crystal.", "largest_force_eV_per_Å": 0.02, "triplet_above_the_closed_shell_at_this_structure_and_k_point_eV": 2.67, "nearest_and_most_shifted_atoms": {"columns": "atom, x, y and z (Å from the defect's middle), Bader charge (e), and initial-state shift (eV; C 1s, Mg 2p, P 2p and Si 2p) from its own site in the perfect crystal, or for one of the defect's own atoms from its reference", "rows": ["Mg1 0.760 1.350 -0.001 +1.56 +0.48", "P2 -0.760 -1.350 0.001 +2.39 -0.98", "C3 0.694 -0.659 -0.646 -2.55 -0.75", "C4 -0.806 -3.086 -0.574 -2.50 +0.37", "C5 -2.264 -0.478 -0.588 -2.47 +0.46", "C6 -0.780 -1.332 1.839 -2.47 +0.46", "C7 -0.945 2.319 -0.673 -2.76 -1.66", "C8 2.466 2.322 -0.673 -2.76 -1.66", "C9 0.762 1.338 2.087 -2.75 -1.56", "Si10 2.276 -1.347 0.020 +2.75 -0.40", "Si11 0.742 -0.465 -2.491 +2.73 -0.39", "Si12 -0.784 -3.100 -2.501 +2.72 -0.09", "Si13 0.774 -3.992 0.029 +2.73 -0.10", "Si14 2.321 2.239 -2.481 +2.74 -0.67", "Si15 -0.804 2.240 -2.480 +2.74 -0.65", "Si16 -0.797 3.992 0.006 +2.75 -0.66", "Si17 2.319 3.994 0.006 +2.75 -0.65", "Si18 3.837 1.363 0.010 +2.75 -0.65"]}, "references": {"Mg_Si(-2)": "One Mg lies on a 4-fold site of Si, with 4 C at 2.08 to 2.10 Å. The site of Si that holds Mg is of kind 1 of 2, which has 4 C at 1.88 to 1.89 Å in the perfect crystal.", "P_Si(+1)": "One P lies on a 4-fold site of Si, with 4 C at 1.82 Å. The site of Si that holds P is of kind 1 of 2, which has 4 C at 1.88 to 1.89 Å in the perfect crystal."}, "primitive_cell_Å": ["3.0779 0.0000 0.0000", "-1.5390 2.6655 0.0000", "0.0000 0.0000 10.0772"], "supercell_matrix": [[0, 4, 0], [2, -1, -1], [-5, -2, 0]], "nearest_image_Å": 12.3}, "run_times": ["r²SCAN relaxation in VASP, with core levels and a triplet's single point, 3 runs (160 atoms): 224 to 731 s each on 16 vCPUs (AMD EPYC, Intel Xeon).", "r²SCAN relaxation of the perfect cell in VASP, with core levels and Bader charges (160 atoms): 369 s on 16 vCPUs (AMD EPYC).", "r²SCAN single point in VASP, and its Bader charges in critic2, 4 runs (160 atoms): 192 to 301 s each on 16 vCPUs (AMD EPYC).", "r²SCAN single points without a core hole and with each, in VASP, from a semilocal warm-up, 4 runs (160 atoms): 296 to 1,581 s each on 16 vCPUs (AMD EPYC).", "HSE06 single point without a core hole, in VASP, from a semilocal warm-up, 4 runs (160 atoms): 537 to 671 s each on 16 vCPUs (AMD EPYC).", "HSE06 single point with a core hole, in VASP, from a semilocal warm-up, 7 runs (160 atoms): 403 to 755 s each on 16 vCPUs (AMD EPYC).", "PBEsol single points without a core hole and with each, in VASP, from a semilocal warm-up, 4 runs (160 atoms): 136 to 456 s each on 16 vCPUs (AMD EPYC).", "PBEsol single point without a core hole, in VASP, from a semilocal warm-up (160 atoms): 72 s on 16 vCPUs (AMD EPYC)."]}